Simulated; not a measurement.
{"formula": "KZnP3O9", "space_group": "R3", "property": "refractive index and optical absorption", "method": {"name": "r²SCAN by independent particles, moved to HSE06's gap, without excitons, local fields, phonons or spin–orbit coupling", "program": "dft", "known_error": "In our tests on 54 crystals with direct gaps over 1.2 eV, it missed the refractive index measured below the gap by 3% on average, while Abbe numbers were about a quarter too high, and absorption near the edge was often only half the measured."}, "notes": ["The onsets share the error of HSE06's gap. In our tests on 19 crystals other than halides to which it gave over 6 eV, HSE06 missed the measured gap, mostly an edge of absorption, by 0.65 eV on average, and was usually too narrow.", "The remaining notes are on the crystal's structure and ground state.", "The gap in r²SCAN is typically 20 to 30% too narrow, by our tests."], "caution": "The crystal's structure or ground state is in some doubt; see the notes after the results.", "structure": {"cell": {"a": 10.177, "c": 6.972}, "sites": [["K", "3a", 0, 0, 0], ["Zn", "3a", 0, 0, 0.492], ["P", "9b", 0.1047, 0.3435, 0.36], ["O", "9b", 0.0534, 0.3512, 0.5749], ["O", "9b", 0.0772, 0.1888, 0.3153], ["O", "9b", 0.189, 0.1144, 0.6696]], "relaxed_in": "r²SCAN", "starting_structure": "a calculated one from the Open Quantum Materials Database"}, "values": {"refractive_index_at_long_wavelengths": 1.52, "electronic_permittivity": 2.31, "refractive_index_at_589_nm": 1.53, "refractive_index_at_589_nm_by_polarisation": {"across c": 1.54, "along c": 1.52}, "birefringence_at_long_wavelengths": 0.017, "birefringence_at_589_nm": 0.018, "abbe_number": 81, "onset_of_direct_absorption_at_1_per_μm_eV": 7.72, "onset_above_band_gap_eV": 0.61, "onset_of_direct_absorption_at_10_per_μm_eV": 8.84, "direct_absorption_at_589_nm_per_μm": 0, "efficiency_of_an_ideal_solar_cell_0.5_μm_thick_by_direct_absorption_percent": 0.0}, "ground_state": {"method": "r²SCAN", "program": "dft", "energy_above_hull_meV_per_atom": 0, "magnetic_order": "none"}, "notes_on_the_results": {"notes": ["Every transition is moved up by 1.28 eV, which makes the least direct gap 7.23 eV, as in HSE06. The band gap in HSE06 is 7.10 eV, and without phonons nothing is absorbed between the two.", "The transition across r²SCAN's least direct gap, at Γ, is weak: its Kane energy 2|p|²/m is 0.01 eV, as a mean over polarisations (0.02 across c and 0.00 along c). That is summed over the 2 transitions within about 0.03 eV of the lowest. The first transition at that point whose mean Kane energy is 1 eV or more lies 1.22 eV higher.", "Direct absorption that is under 1 per μm, but can still matter in a thick piece, begins at the least direct gap of 7.23 eV.", "Some polarisation reaches 1 per μm at 7.65 eV, and at 7.96 eV all of them do, a spread of 0.31 eV. By axis, it is first reached at 7.65 eV across c and 7.96 eV along c.", "Up to 14 eV, the mean ε₂, smoothed by 0.1 eV, has a peak of 2.6 at 12.7 eV.", "The remaining notes are on the crystal's structure and ground state.", "Learned potentials relaxed some other structures of this formula and put them higher, and DFT didn't calculate them, so one may still be lower."]}, "run_times": {"this_property": ["HSE06 single point with band energies (14 atoms, 3×3×3 k-mesh, bands at 3 k-points): 24 s on 16 vCPUs (Intel Xeon).", "r²SCAN single point with independent-particle optics (14 atoms, 100 k-points, 93 bands, k·p interpolation between the k-points): 70 s on 4 vCPUs (Intel Xeon).", "r²SCAN single point with independent-particle optics (14 atoms, 100 k-points, 1 k-point for the optics, 31 empty bands): 30 s on 4 vCPUs (Intel Xeon).", "Together these used 13 vCPU-minutes."]}}